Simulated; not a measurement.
{"formula": "CoGaCr4S8", "space_group": "F-43m", "property": "dielectric response", "method": {"name": "r²SCAN finite displacements for the vibrations and the Born charges, by forces and Berry phases, and PBEsol+U (U = 3.32 eV on Co and 2.8 eV on Cr) perturbation theory for the electronic permittivity, at 0 K, in its magnetic order and averaged over that order's domains", "program": "dft", "known_error": "In our tests on magnetic insulators, nearly all with a U, PBEsol's electronic permittivity on its own structures was typically 17% above the measured one (17 crystals, whose mean errors ran from 5 to 40%), and in CrN, where it stood in as it does here, both permittivities were about 35% above those of one measured film."}, "notes": ["The indices and the reflectance, at normal incidence, hold well below the gap and above the vibrations, and the polarisability is by Clausius and Mossotti's relation.", "Tensors have x along a and y in the plane of a and b, and a Born tensor is that of the atom at its site's listed position, with a row for each direction of the field. An element's sites are numbered in the structure's order.", "The listed frequencies are harmonic, at Γ and transverse, with each degenerate set given once. Stability away from Γ wasn't calculated.", "The static permittivity is for a cell that keeps its shape, so it leaves out any part from a piezoelectric strain.", "The remaining notes are on the crystal's structure and ground state.", "r²SCAN's large moments can open a gap in a chalcogenide or pnictide of Fe, Co or Ni that is really a metal, as FeSe is, though a real gap may also be over twice as wide.", "r²SCAN can choose the wrong magnetic order, or give one to a crystal that really has none."], "caution": "Some of these results are doubtful; see the notes after them.", "structure": {"cell": {"a": 9.946}, "sites": [["Co", "4a", 0, 0, 0], ["Ga", "4c", 0.25, 0.25, 0.25], ["Cr", "16e", 0.6284, 0.6284, 0.6284], ["S", "16e", 0.3832, 0.3832, 0.3832], ["S", "16e", 0.8674, 0.8674, 0.8674]], "relaxed_in": "r²SCAN", "starting_structure": "a guess, made by putting other elements into another crystal's structure, and relaxing or resizing it with learned potentials"}, "values": {"static_permittivity": 15.2, "electronic_permittivity": 12.6, "ionic_permittivity": 2.66, "refractive_index": 3.55, "principal_refractive_indices": [3.547, 3.547, 3.547], "birefringence": 0.0, "reflectance_below_the_gap": 0.314, "electronic_polarisability_Å3_per_formula_unit": 46.6, "static_permittivity_tensor": [[15.2, 0, 0], [0, 15.2, 0], [0, 0, 15.2]], "electronic_permittivity_tensor": [[12.6, 0, 0], [0, 12.6, 0], [0, 0, 12.6]], "born_charges_e": [{"site": "Co", "mean": -0.52}, {"site": "Ga", "mean": 3.23}, {"site": "Cr", "mean": 2.38, "tensor": [[2.38, 0.38, 0.38], [0.38, 2.38, 0.38], [0.38, 0.38, 2.38]]}, {"site": "S1", "mean": -2.1, "tensor": [[-2.1, -0.33, -0.33], [-0.33, -2.1, -0.33], [-0.33, -0.33, -2.1]]}, {"site": "S2", "mean": -0.96, "tensor": [[-0.96, 0.57, 0.57], [0.57, -0.96, 0.57], [0.57, 0.57, -0.96]]}], "infrared_active_frequencies_cm-1": [136, 146, 249, 297, 331, 347, 377], "permittivity_that_each_adds": [0.15, 0.01, 0.18, 0.26, 1.36, 0.41, 0.29], "other_optical_frequencies_cm-1": [141, 203, 241, 252, 293, 307, 312, 374, 382], "highest_polar_longitudinal_frequency_cm-1": 386}, "ground_state": {"method": "r²SCAN", "program": "dft", "energy_above_hull_meV_per_atom": 0, "magnetic_order": "antiferromagnetic"}, "notes_on_the_results": {"notes": ["Perturbation theory here doesn't take r²SCAN with spin, so the electronic permittivity is PBEsol+U's, on the same structure. HSE06 gave no electronic permittivity. The response to a field didn't converge with the k-points of our usual mesh, and no finer one was run. So PBEsol stood in for HSE06, with a U of 3.32 eV on Co and 2.8 eV on Cr. In our tests PBEsol+U's value was 8 to 34% above HSE06's in seven magnets, and 81% in one with a narrow gap, so it doesn't compare well with another crystal's in HSE06.", "Of the 2.66 that the ions add to the mean permittivity, 1.36 comes from the vibration at 331 cm⁻¹ (kinetic energy 50% Cr and 49% S), 0.41 from that at 347 cm⁻¹ (85% S and 11% Ga) and 0.29 from that at 377 cm⁻¹ (66% S and 30% Cr). The lowest vibration that adds 0.1 or more is at 136 cm⁻¹ (49% Ga, 27% S and 24% Cr), and adds 0.15. The polar vibrations' mean frequency, weighted by what each adds and taken over inverse squares, is 287 cm⁻¹.", "The lowest optical vibration's kinetic energy is 49% Ga, 27% S and 24% Cr, and the highest one's 99% S.", "With so narrow a gap the electronic permittivity can be far off.", "Whether it has a gap depends on its magnetic state, since it is a metal in at least one other that was tried.", "For comparison, the crystal was relaxed again and calculated wholly in PBEsol, with a U of 3.32 eV on Co and 2.8 eV on Cr. Its volume there is 0.7% smaller. Its gap on the k-mesh is then 0.66 eV. That gives a mean electronic permittivity of 12.46 and a static one of 14.4, with the lowest vibration at 129 cm⁻¹. That relaxation, and any run in PBEsol with phonons or Berry phases, count in this record's times, but not in its values.", "A separate calculation in HSE06, on the structure that is given, and free to go on to a finer k-mesh, gave a mean electronic permittivity of 9.91.", "The remaining notes are on the crystal's structure and ground state.", "In its magnetic order, a distortion strains the crystal by up to 0.4% and shifts atoms by up to 0.06 Å, which is averaged out in the structure that is given."]}, "run_times": {"this_property": ["r²SCAN finite-difference Γ-point phonons with their ground state (28 atoms, 108 k-points, spin-polarised): 16 min on 16 vCPUs (AMD EPYC).", "r²SCAN single point with Berry-phase polarisation, 23 runs (28 atoms, 6×6×6 k-mesh, spin-polarised): 40 s to 5.1 min each on 16 vCPUs (AMD EPYC), summing to 57 min.", "HSE06 single point (28 atoms, 25 k-points, spin-polarised): 48 s on 16 vCPUs (AMD EPYC).", "HSE06 DFPT permittivity and Born charges with their ground state (28 atoms, 25 k-points, spin-polarised): 78 min on 32 vCPUs (AMD EPYC).", "PBEsol+U single point, 2 runs (28 atoms, 25 k-points, spin-polarised): 30 to 33 s each on 4 vCPUs (Intel Xeon).", "PBEsol+U single point, 3 runs (28 atoms, spin-polarised): from 12 s to 18 s (both of those: 108 k-points) on 16 vCPUs (AMD EPYC), summing to 45 s.", "PBEsol+U search for the lowest filling of the orbitals (28 atoms, 4 k-points, spin-polarised, light settings): 73 s on 4 vCPUs (Intel Xeon).", "PBEsol+U single point with band energies, 4 runs (28 atoms, 108 k-points, spin-polarised): from 18 s (bands at 4 k-points) to 69 s (bands at 36 k-points) on 16 vCPUs, summing to 2.5 min.", "PBEsol+U DFPT permittivity and Born charges with their ground state (28 atoms, 108 k-points, 144-point k-mesh for the field's response in a reduced basis, spin-polarised): 6.1 min on 32 vCPUs (AMD EPYC).", "PBEsol+U relaxation (28 atoms, 32 k-points, spin-polarised, 6 steps): 18 s on 16 vCPUs (AMD EPYC).", "PBEsol+U DFPT Γ-point phonons, permittivity and Born charges with their ground state (28 atoms, 108 k-points, 144-point k-mesh for the field's response in a reduced basis, spin-polarised): 95 min on 32 vCPUs (Intel Xeon).", "Together these used 116 vCPU-hours."]}}